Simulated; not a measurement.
{"formula": "Sr2ScAlO5", "space_group": "Ima2", "property": "Pockels effect", "method": {"name": "r²SCAN perturbation theory for χ⁽²⁾, the Raman tensors, the Born charges and the vibrations at Γ, in a clamped cell at 0 K and at low optical frequency", "program": "The DFT code, with our own scripts for combining those by Veithen, Gonze and Ghosez's formula", "known_error": "In our tests on ten bulk crystals with gaps over 1.5 eV in r²SCAN, a main entry was typically 16% from the measured one and 0.6 to 1.3 times it, but three or four times off against films of AlN and GaN, and other entries were rougher."}, "notes": ["r is in Voigt's notation, with x, y and z along a, b and c. Symmetry gives the entries that aren't listed, and all change sign in the inverted crystal.", "Each largest value is over all polarisations of the light and directions of the field. The field's sense, which isn't given, is the one that makes r positive, and its parts' signs follow that.", "A field E changes the refractive index n by −n³rE/2.", "The remaining notes are on the crystal's structure and ground state.", "The gap in r²SCAN is typically 20 to 30% too narrow, by our tests."], "structure": {"cell": {"a": 14.793, "b": 5.899, "c": 5.667}, "sites": [["Sr", "8c", 0.1147, 0.0177, 0], ["Sc", "4a", 0, 0, 0.4964], ["Al", "4b", 0.25, 0.5741, 0.0169], ["O", "4b", 0.25, 0.6981, 0.3066], ["O", "8c", 0.0132, 0.7478, 0.248], ["O", "8c", 0.1475, 0.0692, 0.4848]], "relaxed_in": "r²SCAN", "starting_structure": "a guess, made by putting other elements into another crystal's structure, and relaxing or resizing it with learned potentials"}, "values": {"largest_r_pm_per_V": 2.19, "largest_n3r_pm_per_V": 14.7, "largest_n3r_over_the_permittivity_along_the_field_pm_per_V": 0.65, "of_the_largest_r": {"light_polarised": "along c", "field": "along c", "electrons_part_pm_per_V": 0.19, "ions_part_pm_per_V": 2.0, "clamped_permittivity_along_the_field": 22.8, "vibrations_that_give_most": [{"frequency_cm-1": 114, "part_pm_per_V": 1.15, "kinetic_energy": "58% on O and 32% on Sr"}, {"frequency_cm-1": 87, "part_pm_per_V": 0.76, "kinetic_energy": "46% on O, 43% on Sr and 11% on Al"}]}, "r_pm_per_V": {"r33": -2.19, "r13": 0.87, "r42": 0.28, "r51": 0.27, "r23": -0.17}, "electrons_parts_pm_per_V": {"r33": -0.19, "r13": 0.13, "r42": 0.13, "r51": 0.13, "r23": 0.12}, "ions_parts_pm_per_V": {"r33": -2.0, "r13": 0.73, "r42": 0.16, "r51": 0.14, "r23": -0.29}, "refractive_indices_for_light_polarised": {"along a": 1.823, "along b": 1.905, "along c": 1.886}}, "ground_state": {"method": "r²SCAN", "program": "dft", "energy_above_hull_meV_per_atom": 0, "magnetic_order": "none"}, "notes_on_the_results": {"notes": ["The electrons' response keeps r²SCAN's own gap, which is about 3.9 eV on its k-mesh, though a mesh can miss the band edges. The cell is clamped, as above its acoustic resonances, so the part that a piezoelectric strain adds is left out.", "The product n³r is largest for about the same light and field as r.", "The ratio of n³r to the clamped permittivity along the field is largest for about the same light and field as r."]}, "run_times": {"this_property": ["r²SCAN DFPT Raman tensors and χ⁽²⁾ with their ground state (18 atoms, 3×3×3 k-mesh, 4×4×4 k-mesh for the density and further k-points of its own for the field's response): 1.8 min on 16 vCPUs (AMD EPYC).", "r²SCAN DFPT Γ-point phonons, permittivity and Born charges with their ground state (18 atoms, 32 k-points, further k-points of its own for the field's response): 33 s on 16 vCPUs (AMD EPYC).", "Together these used 37 vCPU-minutes."]}}